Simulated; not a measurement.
{"formula": "Ni0.375Mg0.625MoO4", "space_group": "P2/c", "property": "random alloy", "of": {"alloy": "Ni1-xMgxMoO4", "x": 0.625}, "method": {"name": "r²SCAN+U (U = 2.4 eV on Ni and 2.7 eV on Mo) on a special quasirandom cell of 96 atoms, at 0 K and without the entropy of mixing; the gap is HSE06's without spin–orbit coupling, from that cell's highest filled level to its lowest empty one", "program": "The DFT code, and icet 4.0 for the arrangement", "known_error": "In our tests on 44 magnetic insulators of 3d metals, HSE06 missed the measured gap, mostly an edge of absorption, by 0.7 eV on average, and was usually too wide."}, "notes": ["The gap is that of one small arrangement, whose outermost levels may lie on a few atoms, so it can differ in a larger cell.", "In our tests two codes' mixing energies differed by up to 1.3 meV per atom, which here would be 0.03 eV in the interaction parameter.", "r²SCAN+U can choose the wrong magnetic order for an end member, or give one to a crystal that really has none.", "The distances are means over each shared site's 6 nearest atoms.", "The formation energy is relative to hcp Mg, Ni's fitted energy, Mo's fitted energy and O₂'s fitted energy."], "structure": {"cell": {"a": 4.659, "b": 5.689, "c": 4.881, "beta": 90.29}, "sites": [[{"Ni": 0.375, "Mg": 0.625}, "2e", 0, 0.1699, 0.25], ["Mo", "2f", 0.5, 0.6879, 0.25], ["O", "4g", 0.2431, 0.1219, 0.9034], ["O", "4g", 0.2825, 0.3926, 0.4377]], "relaxed_in": "r²SCAN+U", "starting_structure": "one between the relaxed NiMoO4 and MgMoO4, both begun in the structure of NiMoO4, which is a calculated one from the Materials Project"}, "values": {"band_gap_eV": 3.56, "mixing_energy_meV_per_atom": 0.9, "interaction_parameter_eV_per_shared_site": 0.022, "formation_energy_eV_per_atom": -2.152, "net_spin_moment_μB_per_atom": 0.0, "mean_sizes_of_spin_moments_in_atomic_spheres_μB": {"Ni": 1.69}, "density_g_per_cm3": 5.06, "volume_Å3_per_atom": 10.78, "volume_above_vegards_law_percent": 0.0, "mean_nearest_neighbour_distances_Å": {"Ni–O": 2.07, "Mg–O": 2.09}}, "ground_state": {"method": "r²SCAN+U", "program": "dft", "energy_above_hull_meV_per_atom": 1}, "notes_on_the_results": {"notes": ["The cell's spins were started in the antiferromagnetic order that was found for NiMoO4. No other start was tried, so a lower state may exist, and a real alloy's spins may be disordered. The mixing energy is taken from each end member's own lowest state, which for MgMoO4 has no moments.", "The search for the arrangement kept half of the Mg atoms on the sites of each direction of spin, as a random alloy has them on average. The cell is partly ordered, since its pairs' correlations miss a random alloy's by up to 0.31, so its mixing energy may differ from a random alloy's.", "The structure is the supercell's average, in NiMoO4's symmetry, and the atoms lie up to 0.05 Å from its sites. A learned potential took the relaxation's first steps, and DFT finished it."]}, "run_times": {"this_property": ["r²SCAN+U single point, 14 runs: from 7 s (12 atoms, 72 k-points, light settings) to 2.0 min (24 atoms, 150 k-points, spin-polarised) on 4 vCPUs, summing to 5.0 min.", "r²SCAN+U single point, 8 runs (spin-polarised): from 7 s (24 atoms, 45 k-points, light settings) to 7.3 min (96 atoms, 4×4×4 k-mesh) on 16 vCPUs, summing to 8.4 min.", "r²SCAN+U relaxation (12 atoms, 72 k-points, spin-polarised, 7 steps): 22 s on 4 vCPUs (Intel Xeon 6975P-C).", "r²SCAN+U relaxation (96 atoms, 12 k-points, spin-polarised, 6 steps): 8.8 min on 16 vCPUs (Intel Xeon).", "r²SCAN+U single point with band energies, 4 runs (spin-polarised): from 24 s (24 atoms, 150 k-points, bands at 91 k-points) to 20 min (96 atoms, 4×4×4 k-mesh, bands at 36 k-points) on 16 vCPUs, summing to 39 min.", "r²SCAN+U single point with band energies (24 atoms, 150 k-points, bands at 30 k-points, spin-polarised): 4 s on one H100 GPU.", "The learned potential PET-MAD, first guess at the structure, which DFT may not use (12 atoms): 15 s on 4 vCPUs (AMD EPYC).", "r²SCAN+U single point, 2 runs (12 atoms): 12 s (72 k-points, spin-polarised) and 18 s (300 k-points) on 4 vCPUs (Intel Xeon).", "r²SCAN+U relaxation (12 atoms, 72 k-points, 6 steps): 17 s on 4 vCPUs (Intel Xeon).", "r²SCAN+U single point with band energies (12 atoms, 300 k-points, bands at 139 k-points): 7 s on 16 vCPUs (Intel Xeon).", "r²SCAN+U single point with band energies, 2 runs (12 atoms, 300 k-points): 16 s (bands at 17 k-points) and 23 s (bands at 20 k-points) on 4 vCPUs (Intel Xeon).", "The learned potential PET-OMat, relaxations of the shaken end members, with the choice of their supercell (96 atoms): 43 s on 4 vCPUs (AMD EPYC).", "icet and the learned potential PET-OMat, search for a special quasirandom structure, and its relaxation to start DFT from, 2 runs (96 atoms): 35 to 40 s each on 4 vCPUs (AMD EPYC).", "HSE06 single point (96 atoms, 8 k-points, spin-polarised): 3.9 min on 32 vCPUs (Intel Xeon).", "Together these used 18 vCPU-hours and 4 s of an H100.", "Its runs, timed or not, include those on its pure end members."]}}